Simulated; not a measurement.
{"formula": "BaV2TeO8", "space_group": "P2_1/c", "property": "band gap", "method": {"name": "HSE06, without phonons or spin–orbit coupling, but for the values that name the coupling", "program": "dft", "known_error": "In our tests on 25 oxides of early transition metals to which it gave 2 to 4 eV, HSE06 missed the measured gap, mostly an edge of absorption, by 0.4 eV on average, and was usually too wide."}, "notes": ["HSE06's band edges were sought on its k-mesh, at points where the ground state's bands lie at or near their edges, and where its own levels pointed to a narrower gap. So a place that symmetry doesn't fix is usually taken from those bands, and is only rough.", "The change that spin–orbit coupling makes to the gap is from HSE06 made self-consistent with it.", "Coordinates of k are in the reciprocal axes of the conventional cell."], "structure": {"cell": {"a": 9.675, "b": 5.625, "c": 14.302, "beta": 111.8}, "sites": [["Ba", "4e", 0.2533, 0.1867, 0.161], ["V", "4e", 0.0185, 0.1508, 0.3649], ["V", "4e", 0.494, 0.1595, 0.4124], ["Te", "4e", 0.2161, 0.6666, 0.4079], ["O", "4e", 0.0674, 0.1277, 0.2662], ["O", "4e", 0.0749, 0.6202, 0.937], ["O", "4e", 0.1043, 0.0994, 0.941], ["O", "4e", 0.1638, 0.6712, 0.1733], ["O", "4e", 0.3457, 0.6126, 0.5439], ["O", "4e", 0.3626, 0.1372, 0.8595], ["O", "4e", 0.3737, 0.543, 0.9543], ["O", "4e", 0.487, -0.0103, 0.6807]], "relaxed_in": "r²SCAN", "starting_structure": "a measured one from the Crystallography Open Database"}, "values": {"band_gap_eV": 3.88, "gap_type": "indirect", "valence_top_at": "Γ", "conduction_bottom_at": "near k = (0.4, 0.29, 0.12)", "least_direct_gap_eV": 3.96, "least_direct_gap_at": "Γ", "band_gap_with_spin_orbit_eV": 3.86, "least_direct_gap_with_spin_orbit_eV": 3.94}, "ground_state": {"method": "r²SCAN", "program": "dft", "energy_above_hull_meV_per_atom": 3, "band_gap_eV": 2.85, "band_gap_with_spin_orbit_eV": 2.84, "magnetic_order": "none"}, "run_times": {"this_property": ["HSE06 single point with band energies (48 atoms, 12 k-points, bands at 7 k-points): 71 s on 32 vCPUs (AMD EPYC).", "HSE06 single point with band energies (48 atoms, 9 k-points, bands at 1 k-point): 1.7 min on 16 vCPUs (Intel Xeon).", "HSE06+SOC single point with band energies (48 atoms, 9 k-points, bands at 1 k-point): 11 min on 32 vCPUs (Intel Xeon).", "Together these used 7.0 vCPU-hours."]}}